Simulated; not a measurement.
{"formula": "LaYGaAl", "space_group": "F-43m", "property": "plasma frequency and Fermi velocity", "method": {"name": "r²SCAN", "program": "The DFT code and BoltzTraP2 26.3.1", "known_error": "In our tests on 28 metals, its plasma frequencies missed the measured ones by 13% in the median and were mostly too high, most of all in the magnets Fe and FeSn, at 1.7 and 2.6 times the measured."}, "notes": ["BoltzTraP2 interpolated the bands from 84 irreducible k-points. The sums over the Fermi surface are at 300 K, without spin–orbit coupling. The plasma frequency is Drude's, unscreened. All electrons are taken to have one mean free path λ, which isn't calculated. Correlations that make electrons heavier are left out."], "values": {"plasma_frequency_eV": 3.88, "rms_fermi_velocity_1e5_m_per_s": 6.23, "resistivity_times_mean_free_path_1e-16_ohm_m2": 22.3}, "structure": {"cell": {"a": 7.385}, "sites": [["La", "4a", 0, 0, 0], ["Y", "4b", 0.5, 0.5, 0.5], ["Ga", "4c", 0.25, 0.25, 0.25], ["Al", "4d", 0.75, 0.75, 0.75]], "relaxed_in": "r²SCAN", "starting_structure": "a calculated one from the Alexandria database"}, "ground_state": {"method": "r²SCAN", "program": "dft", "energy_above_hull_meV_per_atom": 109, "magnetic_order": "none"}, "notes_on_the_results": {"notes": ["On their own k-mesh, these sums have 0.37 states per eV and atom at the Fermi level."]}, "run_times": {"this_property": ["r²SCAN single point with band energies, 3 runs (4 atoms, 432 k-points): from 6 s (bands at 35 k-points) to 20 s (bands at 320 k-points) on 4 vCPUs (Intel Xeon), summing to 35 s.", "BoltzTraP2, band interpolation and Boltzmann transport, 2 runs (4 atoms, 3 bands): 7 s (35 irreducible k-points) and 8 s (84 irreducible k-points) on 4 vCPUs (AMD EPYC).", "Together these used 3.3 vCPU-minutes."]}}